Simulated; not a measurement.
{"formula": "Mg(HSO4)2·H2O", "space_group": "P2_1/c", "property": "band gap", "method": {"name": "HSE06, without phonons or spin–orbit coupling, but for the values that name the coupling", "program": "dft"}, "notes": ["Coordinates of k are in the reciprocal axes of the conventional cell."], "caution": "The crystal's structure or ground state is in some doubt; see the notes after the results.", "structure": {"cell": {"a": 8.505, "b": 4.923, "c": 15.893, "beta": 110.31}, "sites": [["Mg", "4e", 0.2425, 0.2467, 0.4896], ["H", "4e", 0.1548, 0.0647, 0.235], ["H", "4e", 0.1943, 0.6108, 0.2466], ["H", "4e", 0.3076, 0.718, 0.8265], ["H", "4e", 0.4172, 0.7351, 0.7256], ["S", "4e", 0.001, 0.7448, 0.3879], ["S", "4e", 0.4711, 0.7409, 0.6036], ["O", "4e", 0.0424, 0.0306, 0.4054], ["O", "4e", 0.0922, 0.2413, 0.2166], ["O", "4e", 0.1168, 0.1405, 0.0725], ["O", "4e", 0.1493, 0.5732, 0.4064], ["O", "4e", 0.2603, 0.7228, 0.7612], ["O", "4e", 0.3208, 0.5953, 0.0657], ["O", "4e", 0.3813, 0.1438, 0.4102], ["O", "4e", 0.4449, 0.0433, 0.0759], ["O", "4e", 0.4807, 0.2493, 0.7928]], "relaxed_in": "r²SCAN+rVV10", "starting_structure": "a measured one from the Crystallography Open Database"}, "values": {"band_gap_eV": 8.07, "gap_type": "indirect, but nearly direct", "valence_top_at": "zone-boundary point k = (0.5, 0.5, 0)", "conduction_bottom_at": "Γ", "least_direct_gap_eV": 8.08, "least_direct_gap_at": "Γ", "band_gap_with_spin_orbit_eV": 8.07}, "ground_state": {"method": "r²SCAN+rVV10", "program": "dft", "energy_above_hull_meV_per_atom": 0, "band_gap_eV": 6.73, "magnetic_order": "none"}, "notes_on_the_results": {"notes": ["Spin–orbit coupling doesn't change the gap in r²SCAN on this structure, and so is taken not to change HSE06's.", "The remaining notes are on the crystal's structure and ground state.", "Learned potentials relaxed some other structures of this formula and put them higher, and DFT didn't calculate them, so one may still be lower."], "on_the_method": {"known_error": "In our tests on 19 crystals other than halides to which it gave over 6 eV, HSE06 missed the measured gap, mostly an edge of absorption, by 0.65 eV on average, and was usually too narrow."}}, "run_times": {"this_property": ["HSE06 single point with band energies (64 atoms, 8 k-points, bands at 4 k-points): 35 s on 16 vCPUs (AMD EPYC).", "r²SCAN single point, 2 runs (64 atoms): 11 s (18 k-points) and 21 s (64 k-points) on 16 vCPUs (AMD EPYC).", "r²SCAN single point with band energies, 2 runs (64 atoms, 18 k-points): 17 s (bands at 21 k-points) and 33 s (bands at 54 k-points) on 16 vCPUs (AMD EPYC).", "r²SCAN+SOC single point with band energies (64 atoms, 18 k-points, with a search for the band edges over many further k-points): 50 s on 16 vCPUs (AMD EPYC).", "Together these used 45 vCPU-minutes.", "Of these, the runs added for a study of the band edges with spin–orbit coupling (methods run: r²SCAN, r²SCAN+SOC) used 35 vCPU-minutes.", "A calculation may also rest on runs that weren't added for it."]}}